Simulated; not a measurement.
{"fragment": "SiI2N(CH3)2", "formula": "SiC2H6NI2", "face": "TaSi₂(10-12)", "about": "Part of a network of reactions for the thermal atomic layer deposition of TaSi2 on itself. The slab was cut from the crystal at rev-vdW-DF2's lattice (a = 4.800, c = 6.586 Å), and is 7.6 Å thick, with its lowest 52% of atoms held and Si outermost. In rev-vdW-DF2 it had the lowest surface energy of 24 endings of 6 low-index faces that aren't polar, each in its smallest cell, at chemical potentials midway between those of the film's equilibria with its two neighbouring solids. In rev-vdW-DF2's tests of this slab with Cl, CO and an adatom, a finer k-mesh than the energies' moved an energy of adsorption by up to 0.009 eV (0.6%), a wider cell (where the site was the same) by 0.01 eV (0.7%), and more held layers by 0.06 eV (3.8%), where the percentages are of those energies' mean size.", "method": "Plane-wave PAW DFT. rev-vdW-DF2 made the structures and vibrations, from starts that learned potentials proposed, and r²SCAN+rVV10, optB88-vdW and RPBE are single points on those structures. optB88-vdW is close kin to rev-vdW-DF2, so their agreement shows little, and RPBE has no dispersion, so it binds large fragments too weakly. A star marks what is adsorbed. Each fragment is alone in its cell on a clean face, where a film that grows is crowded and rough. Energies are electronic, with no zero-point energy unless they say so. The slab is Ta27Si60, with its lowest 45 atoms held, in a cell of 1.53 nm² by 25 Å, with a dipole correction. Its k-mesh is 2×2 shifted for structures and 3×3 shifted for energies, which are extrapolated from a Gaussian smearing of 0.2 eV. Each energy had a search for lower electronic states. rev-vdW-DF2's also tested for a magnet, and the other methods have spin only where it found one. Free molecules and solids were relaxed in rev-vdW-DF2 too, in cells and meshes of their own, and each method has one cutoff for them and the slab. Atoms count as bonded within 1.22 times the sum of their covalent radii plus 0.1 Å, and hollows of different stacking aren't told apart. Wavenumbers are with the slab held still, so by the reduced mass the stretch of a bond to one of its atoms is too low, by up to about half where that atom is much the lighter.", "search": "The learned potential PET-MAD relaxed 112 starts, which were made by docking it at random sites. It then tried 96 changes to the lowest. Another learned potential relaxed 144 more starts. DFT relaxed 5 of the proposed structures.", "known_errors": ["Against 9 binding energies of H, O and small molecules on Ru, Rh and Ir, derived from measurements, the mean absolute error was 0.33 eV (29% of the mean size) in rev-vdW-DF2, 0.49 (43%) in r²SCAN+rVV10, 0.33 (29%) in optB88-vdW and 0.29 (25%) in RPBE. In rev-vdW-DF2, all of them were too strong. RPBE's error is mostly that of NH₃ and two alkanes, which it binds too weakly or not at all. In rev-vdW-DF2, 7 differences between them of over 0.2 eV (0.61 on average) were 25% off, and 100% had the right sign. So rev-vdW-DF2 missed our pass mark (0.2 eV and 25%, with differences under 50% off and 85% right in sign). Trends between faces are barely tested. No measured case had a halogen, a precursor or a large ligand, or was on Mo or a compound.", "A random 75 early fragments were searched again, about three times as hard and from another seed. In rev-vdW-DF2 that found a state over 0.1 eV lower (3% of a mean formation energy) in 6 of them, by at most 0.8 eV. The larger ones among them had had about 50 to 65 starts on PET-MAD, where later ones have 112."], "first_starts_that_became_something_else_on_PET-MAD": {"SiIN(CH3)2* + I*": 39, "SiN(CH3)2* + 2 I*": 5}, "formation_energy_eV": {"reaction": "2 CH4(g) + NH3(g) + SiH4(g) + 2 HI(g) → SiI2N(CH3)2* + 5.5 H2(g)", "rev-vdW-DF2": -1.77, "r²SCAN+rVV10": -1.66, "optB88-vdW": -1.83, "RPBE": 0.37, "range": "2.20 eV, 156% of their mean size (0.17 eV without RPBE)", "signs": "differ, but only by RPBE's"}, "in_rev-vdW-DF2": {"bonded": "N to 1 Si; Si to 1 Si and 1 Ta", "bonds_to_the_slab_Å": {"N5–Si(s)": [1.94], "Si10–Ta(s)": [2.61], "Si10–Si(s)": [2.67]}, "own_bonds_Å": {"C1–N5": 1.49, "N5–C6": 1.49, "N5–Si10": 1.96, "Si10–I11": 2.53, "Si10–I12": 2.54}, "bader_charge_e": -0.57, "bader_charges_e": {"C1": 0.27, "N5": -1.49, "C6": 0.28, "Si10": 1.06, "I11": -0.45, "I12": -0.44}, "work_function_eV": {"clean": 4.94, "with_it": 4.68}, "d_band_centre_of_the_bonded_atoms_when_clean_eV": 0.62, "largest_move_of_a_slab_atom_Å": 0.18, "poses_and_their_eV_above_it_on_the_structures_mesh": [["N to 1 Si; Si to 1 Si and 1 Ta; I to 1 Ta", 0.0], ["N to 1 Si; Si to 1 Si and 1 Ta", 0.0], ["N to 1 Si; Si to 1 Si and 1 Ta; I to 1 Ta", 0.17], ["N to 1 Si; Si to 1 Si and 1 Ta; I to 1 Si and 1 Ta", 0.18], ["N to 1 Si; Si to 1 Si and 1 Ta", 0.35]], "structure_Å": "C1 0.00 0.00 2.37; H2 -0.15 0.13 3.45; H3 -0.96 0.17 1.86; H4 0.34 -1.03 2.16; N5 1.03 0.97 1.90; C6 2.31 0.67 2.58; H7 2.20 0.82 3.67; H8 3.11 1.33 2.21; H9 2.59 -0.38 2.38; Si10 0.32 2.79 1.76; I11 -1.43 2.98 3.59; I12 2.20 4.09 2.87; Si(s) 1.13 1.00 -0.04; Ta(s) -0.40 3.00 -0.73"}, "run_times": ["a search for a fragment's poses with the learned potential PET-MAD (99 atoms): 1,742 s on 16 vCPUs (Intel Xeon).", "relaxations with a learned potential, and not DFT (99 atoms): 31 s on one shared H100.", "rev-vdW-DF2 relaxation of a slab, 6 runs (87 to 99 atoms): 36 to 229 s each on 16 vCPUs (AMD EPYC, Intel Xeon).", "rev-vdW-DF2 single point on a slab, with a search for lower electronic states, 4 runs (87 to 99 atoms): 24 to 359 s each on 16 vCPUs (AMD EPYC).", "r²SCAN+rVV10 single point on a slab, with a search for lower electronic states, 2 runs (87 to 99 atoms): 135 to 341 s each on 16 vCPUs (AMD EPYC, Intel Xeon).", "optB88-vdW single point on a slab, with a search for lower electronic states, 2 runs (87 to 99 atoms): 43 to 89 s each on 16 vCPUs (AMD EPYC).", "RPBE single point on a slab, with a search for lower electronic states, 2 runs (87 to 99 atoms): 48 to 108 s each on 16 vCPUs (AMD EPYC, Intel Xeon).", "rev-vdW-DF2 force constants of an adsorbate by finite differences in the DFT code, 2 runs (99 atoms): 900 to 2,326 s each on 16 vCPUs (Intel Xeon)."]}